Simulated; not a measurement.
{"formula": "Ca2Ni2Zn", "space_group": "Immm", "property": "electric field gradients and quadrupole couplings", "method": {"name": "r²SCAN", "program": "our DFT code", "known_error": "In our tests on 74 crystals, 83 quadrupole couplings of various elements lay typically 10% from the measured ones, and within 25% four times in five, though small ones can be far off."}, "notes": ["The gradients are for atoms at rest. Vzz is the tensor's principal value of largest size. A coupling is the size of eQVzz/h, for the isotope's tabulated quadrupole moment Q (Stone, IAEA, INDC(NDS)-0833, 2021).", "The gradient at Ni is less sure than the known error says. In our repeats of gradients over 0.3 × 10²¹ V/m² that passed our other checks, our DFT code's and VASP's sizes differed by over a quarter at 17 of 48 sites of Ni and 12 of 44 of Ir, against 4% of all others."], "caution": "Some of these results are doubtful; see the notes after them.", "values": {"sites": {"Ca": {"Vzz_1e21_V_per_m2": -2.39, "asymmetry": 0.98, "isotope": "43Ca", "quadrupole_coupling_size_MHz": 2.36, "highest_NQR_line_MHz": 0.454}, "Ni": {"Vzz_1e21_V_per_m2": -4.18, "asymmetry": 0.66, "isotope": "61Ni", "quadrupole_coupling_size_MHz": 16.4, "highest_NQR_line_MHz": 8.76}, "Zn": {"Vzz_1e21_V_per_m2": 6.41, "asymmetry": 0.85, "Vzz_axis": "along c", "isotope": "67Zn", "quadrupole_coupling_size_MHz": 18.9, "highest_NQR_line_MHz": 5.12}}}, "structure": {"cell": {"a": 4.124, "b": 5.243, "c": 8.747}, "sites": [["Ca", "4i", 0, 0, 0.3032], ["Ni", "4g", 0, 0.2572, 0], ["Zn", "2b", 0, 0.5, 0.5]], "relaxed_in": "r²SCAN", "starting_structure": "a calculated one from the Open Quantum Materials Database"}, "ground_state": {"method": "r²SCAN", "program": "our DFT code", "energy_above_hull_meV_per_atom": 0, "magnetic_order": "none"}, "notes_on_the_results": {"notes": ["At Ca and Ni, a coarser mesh of k-points may change the gradient by up to a quarter, or by 0.04 × 10²¹ V/m² where it is small.", "Where the asymmetry is near 1, Vzz's sign and axis say little."]}, "run_times": {"this_property": ["Our DFT code, r²SCAN single point with electric field gradients (5 atoms, 4,320 k-points): 17 s on 16 vCPUs (AMD EPYC).", "Our DFT code, r²SCAN single point with electric field gradients (5 atoms, 1,920 k-points): 32 s on 4 vCPUs (AMD EPYC).", "Together these used 6.7 vCPU-minutes."]}}